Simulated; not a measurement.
{"formula": "Ba3As2", "space_group": "R-3c", "property": "relaxed structure and formation energy", "method": {"name": "r²SCAN+rVV10", "program": "dft"}, "notes": ["A learned potential took the relaxation's first steps, and DFT finished it. No distortion of lower symmetry was looked for, except any that an order of spins or orbitals brings, so the crystal may be unstable against one.", "The hull is built from a list of measured and predicted phases of these elements, in the same method. Most of those were relaxed by a learned potential and then loosely by DFT, which in a few left the potential's cell as it was.", "The formation energy is relative to bcc Ba and grey As."], "caution": "Some of these results are doubtful; see the notes after them.", "structure": {"cell": {"a": 8.324, "c": 21.685}, "sites": [["Ba", "18e", 0.2932, 0, 0.25], ["As", "12c", 0, 0, 0.1445]], "relaxed_in": "r²SCAN+rVV10", "before_relaxation": {"source": "a calculated one from the Alexandria database", "space_group": "R-3c", "cell": {"a": 8.381, "c": 22.07}, "sites": [["Ba", "18e", 0.294, 0, 0.25], ["As", "12c", 0, 0, 0.1456]]}}, "values": {"formation_energy_eV_per_atom": -1.277, "energy_above_hull_meV_per_atom": 76, "cohesive_energy_eV_per_atom": 3.84, "band_gap_eV": 1.0, "gap_is_direct": false, "least_direct_gap_eV": 1.11, "density_g_per_cm3": 4.3, "volume_Å3_per_atom": 43.37, "magnetic_order": "none", "dimensions_of_bonding": 3, "is_polar": false, "nearest_neighbours_Å": {"Ba–As": 3.24}, "neighbours": {"Ba": "4 As (2 at 3.24 and 2 at 3.35 Å) [BaAs₄, with angles of 86, 96, 116 and 132°]", "As": "6 Ba (3 at 3.24 and 3 at 3.35 Å)"}, "lowest_mixture_of_other_formulas": [{"formula": "Ba20As13", "space_group": "Fdd2", "share_of_atoms": 0.88, "formation_energy_eV_per_atom": -1.345, "structure_is_from": "the Materials Project"}, {"formula": "Ba5As4", "space_group": "Cmce", "share_of_atoms": 0.12, "formation_energy_eV_per_atom": -1.375, "structure_is_by_analogy": true}], "energy_above_that_mixture_meV_per_atom": 71}, "measured": ["Measured on Ba3As2 (phase not stated): density 4.1 g/cm³ (288 K)."], "notes_on_the_results": {"notes": ["Through its 4 As, Ba shares edges with 4 Ba, and corners with 12 Ba (Ba–As–Ba 90 to 160°).", "The crystal lies 76 meV per atom above another structure of this formula, one built by analogy with a form of Ba₃P₂, in space group I-42d. That structure has a formation energy of −1.353 eV per atom and 37.1 Å³ per atom, and is listed with 40 atoms in its primitive cell. On its own mesh of k-points, that structure's gap is 0.3 eV in r²SCAN+rVV10 (a full calculation, which looks between those k-points, may find it up to 1 eV narrower, or closed).", "No moments survive from a start with parallel spins.", "The band gap is indirect, from the zone-boundary point k = (0, 0.5, 1) to Γ. The least direct gap lies at Γ. Here k is in the reciprocal axes of the conventional cell.", "At its size, the gap in r²SCAN+rVV10 is typically 20 to 40% too narrow, by our tests, and can be under half the real one."], "on_the_method": {"known_error": "On compounds with a large volume per atom in our tests, it missed measured formation enthalpies by 0.06 eV per atom and volumes by 1.7% on average. Its competing phases and elements may have used any of our builds. Put on one zero, their energies agreed within 0.13 meV per atom in nine of ten, but about one magnetic run in fifty ended in another state."}}, "run_times": {"relaxation_and_ground_state": ["The learned potential PET-MAD, first guess at the structure, which DFT may not use (10 atoms): 9 s on 4 vCPUs (Intel Xeon).", "r²SCAN+rVV10 single point (10 atoms, 25 k-points, spin-polarised): 14 s on 4 vCPUs (AMD EPYC).", "r²SCAN+rVV10 relaxation, 2 runs (10 atoms): 6 s (108 k-points, 2 steps) and 8 s (50 k-points, 5 steps) on 16 vCPUs (AMD EPYC).", "r²SCAN+rVV10 single point with band energies (10 atoms, 3×3×3 k-mesh, bands at 35 k-points): 8 s on 16 vCPUs (AMD EPYC).", "r²SCAN+rVV10 single point with band energies (10 atoms, 3×3×3 k-mesh, bands at 19 k-points): 16 s on 4 vCPUs (AMD EPYC).", "Together these used 8.5 vCPU-minutes."]}}